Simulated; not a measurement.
{"formula": "MgZn5", "space_group": "Cmmm", "property": "optical response and colour of a metal", "method": {"name": "r²SCAN", "program": "dft", "known_error": "In our tests on 21 metals, its reflectance near 633 nm missed the measured one by 4 percentage points in the median, but by 19 to 28 in copper, TiN and AuAl₂, and in an earlier test by 38 in VN."}, "notes": ["The spectrum is that of independent particles, without local fields or spin–orbit coupling. The free electrons' damping isn't calculated, but taken as 0.1 eV. The transitions between bands are smeared by 0.1 eV, and their lifetimes, which would smooth peaks and dips, are left out.", "A reflectance is a flat surface's at normal incidence, and the colour is that of its mirror reflection in daylight. They and ε are means over polarisations. The film is free-standing and has that mean ε, and the sunlight is AM1.5G. The sphere is far smaller than the wavelength, and a value for a range is a mean over photon energy. The dip is the lowest clear local minimum from 390 to 750 nm, and its place is only rough.", "The lowest plasmon is taken as the first energy at which ε₁ rises through zero with an ε₂ under 2, or under 5 if that zero is sharp. The strongest peak of energy loss can lie far higher. Over 8 eV ε₁ often grazes zero, so the plasmon can be many eV wide, and another zero could have counted. Its energy hasn't been tested against measurement."], "caution": "The crystal's structure or ground state is in some doubt; see the notes after the results.", "structure": {"cell": {"a": 3.929, "b": 11.729, "c": 3.951}, "sites": [["Mg", "2a", 0, 0, 0], ["Zn", "2c", 0.5, 0, 0.5], ["Zn", "4i", 0, 0.3262, 0], ["Zn", "4j", 0, 0.17, 0.5]], "relaxed_in": "r²SCAN", "starting_structure": "a calculated one from the Alexandria database"}, "values": {"unscreened_plasma_energy_of_free_electrons_eV": 9.34, "least_unscreened_plasma_energy_over_polarisations_eV": 8.73, "polarisation_of_plasmon_and_onset": "along c", "lowest_plasmon_eV": 11.92, "interband_onset_eV": null, "reflectance_percent": {"450 nm": 80, "550 nm": 85, "633 nm": 90, "650 nm": 90}, "permittivity_at_633_nm": {"ε1": -32, "ε2": 11}, "dip_in_reflectance": {"wavelength_nm": 490, "reflectance_percent": 75}, "interband_ε2": {"0.5 eV": 198, "0.75 eV": 120, "1 eV": 63, "1.25 eV": 28, "1.5 eV": 16, "2 eV": 9.8, "3 eV": 8.5, "5 eV": 1.6}, "plasmonic_quality_−ε1/ε2_at_633_nm": 2.9, "colour_CIELAB": {"L*": 94, "a*": 3, "b*": 4, "C*": 5}, "sunlight_absorbed_by_an_opaque_piece_percent": 11, "daylight_through_a_10_nm_film_percent": 20, "width_of_hyperbolic_range_eV": 0.0, "absorption_of_a_small_sphere_in_water_um2_per_um3": {"400 to 700 nm": 6.7, "700 to 1350 nm": 0.66}, "mean_interband_ε2_from_800_to_2500_nm": 75}, "ground_state": {"method": "r²SCAN", "program": "dft", "energy_above_hull_meV_per_atom": 80, "magnetic_order": "none"}, "notes_on_the_results": {"notes": ["The free electrons' plasma energy is 9.34 eV (9.5 along a, 8.7 along b and 9.7 along c). The plasmon is given for light polarised along c, where the crystal conducts best. With the transitions between bands, the lowest plasmon lies at 11.92 eV, where that polarisation's ε₁ rises through zero and ε₂, with the free electrons' part, is 0.63.", "Up to 8 eV, the mean ε₂ of the transitions between bands has local peaks of 204 at 0.5 eV and 14 at 2.6 eV. For light polarised along c, the ε₂ of the transitions between bands is already over 1 at 0.3 eV, the lowest energy that is looked at, so no onset is given. A clear window, in which it stays under 1 just above the plasmon, is looked for only where the plasmon lies under 5 eV.", "Between 0.5 and 5 eV, a small sphere of it in water absorbs with its most prominent peak at 2.51 eV, where its cross-section for each volume is 10 μm² per μm³ and ε is −13 + 12i for the polarisation that absorbs most. By 5 eV that cross-section has risen further, to 81. The sphere's plasmon needs ε₁ near −3.5 and a small ε₂.", "The remaining notes are on the crystal's structure and ground state.", "Another structure of this formula, one from the Materials Project in space group C2/m, lies 26 meV per atom below the crystal."]}, "run_times": {"this_property": ["r²SCAN single point with independent-particle optics (6 atoms, 648 k-points, 324-point k-mesh for the optics, 67 bands, k·p interpolation between the k-points): 57 s on 4 vCPUs (AMD EPYC)."]}}